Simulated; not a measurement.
{"formula": "Cr6US8", "space_group": "R-3", "property": "orbital make-up of the electronic states", "method": {"name": "r²SCAN, with Löwdin's projections of the states", "program": "our DFT code", "known_error": "In our tests on 61 crystals, our DFT code and VASP agreed within 0.05 eV on a centre and 1 point on a share nine times in ten, but another choice of orbitals often changes a share by 10 to 60% of itself, and typically moves a centre by 0.1 eV, or by 0.3 for an early metal's d and 0.7 for a metal's p."}, "notes": ["Our DFT code projects the states on free atoms' orbitals, made orthogonal by Löwdin's method, and our own script averages over energy, so counts and shares are approximate.", "A shell's centre is the mean energy of the middle 80% of its filled states, over all its element's atoms, and its marks are the means around their 10% and 90% points. Its count includes its share of the bonds, so a formally empty shell has one too.", "Energies are from the Fermi level, and states are counted down to −12 eV, or −17 for Cr 3d, U 6d and S 3p. A shell may have gaps between its marks, so its centre is a mean and needn't be a level. Weight in a distant band can pull a mark far out, and the centre too.", "In reality the 5f states of U are much changed by spin–orbit coupling and by correlation, which are left out, so their figures are only a rough guide.", "Densities of states are of both spins, and are converged to about 5%, except beside narrow peaks and in dips. Those at the Fermi level are averaged over about 0.1 eV, so beside a steep edge they take in its tail.", "The rest of the states lies in shells that aren't named, such as most elements' outer s, or in no orbital, as between the atoms. Most metals' empty p shells aren't projected on, so their neighbours' counts and shares take in part of that weight.", "The d shell of U is wide enough to take in part of the neighbours' states, so its weight in the filled states and at the Fermi level can be too high.", "The remaining notes are on the crystal's structure and ground state.", "A partly filled 5f shell has several states in r²SCAN, and a calculation can end in one that is up to 0.1 eV per atom above the lowest, with another gap and another ranking of the magnetic orders.", "The ground state's moments on uranium are the spins alone, without the orbital moments that spin–orbit coupling brings. The real moments on uranium, and their order, may be quite different, or they may vanish.", "r²SCAN puts the filled 5f levels of uranium too high and the empty ones too low, which can close a gap.", "Without a U, r²SCAN can turn an insulating sulfide or selenide with moments into a metal, as r²SCAN did GaV₄S₈ in our tests, though most such metals had no gap in HSE06 either.", "r²SCAN can give a metal moments that are too large, or that the real one lacks, and can choose the wrong order.", "r²SCAN's large moments on Cr made several metals' volumes over 5% too large in our tests.", "r²SCAN puts the magnetic metals Cr, Fe and Co too low in energy beside many of their compounds, so this crystal's energy above the hull may be too high."], "caution": "The crystal's structure or ground state is in some doubt; see the notes after the results.", "structure": {"cell": {"a": 9.132, "c": 11.319}, "sites": [["Cr", "18f", 0.0228, 0.1946, 0.3931], ["U", "3a", 0, 0, 0], ["S", "6c", 0, 0, 0.2489], ["S", "18f", 0.0113, 0.3899, 0.2504]], "relaxed_in": "r²SCAN", "starting_structure": "a guess, made by putting other elements into another crystal's structure, and relaxing or resizing it with learned potentials"}, "values": {"filled_shells": {"Cr 3d": {"electrons_per_atom": 4.9, "centre_eV": -2.62, "lower_mark_eV": -5.8, "upper_mark_eV": -0.9}, "U 6d": {"electrons_per_atom": 1.8, "centre_eV": null, "lower_mark_eV": null, "upper_mark_eV": -1.7}, "U 5f": {"electrons_per_atom": 3.2, "centre_eV": -0.4, "lower_mark_eV": -2.1, "upper_mark_eV": -0.2}, "S 3p": {"electrons_per_atom": 4.7, "centre_eV": -4.23, "lower_mark_eV": -6.1, "upper_mark_eV": -2.0}}, "states_at_the_fermi_level_per_eV_per_atom": 0.21, "mean_states_per_eV_per_atom_in_ranges_from_the_fermi_level": {"−1.5 to 0 eV": 0.55, "−0.3 to 0 eV": 0.67, "0 to 0.3 eV": 0.22, "0 to 1.5 eV": 0.48}, "shares_at_the_fermi_level_percent": {"Cr 3d": 62, "S 3p": 18, "U 5f": 13, "U 6d": 2, "the rest": 5}, "states_at_the_fermi_level_per_eV_per_atom_of_its_element": {"Cr 3d": 0.33, "U 6d": 0.054, "U 5f": 0.4, "S 3p": 0.074}}, "ground_state": {"method": "r²SCAN", "program": "our DFT code", "energy_above_hull_meV_per_atom": 56, "magnetic_order": "antiferromagnetic"}, "notes_on_the_results": {"notes": ["Part of U 6d lies far down, among the s bands, which pull its lower mark down to −13.9 eV, and can pull its centre too, which comes out at −5.78 eV, so neither is given as a value.", "Within 1.5 eV of the Fermi level the density of states, per eV and atom and averaged over about 0.1 eV, is highest (1.15) at the upper end of that range. Unaveraged, it is under 0.002, as in a gap or a very light band, from about −1.03 to −0.47 eV.", "The remaining notes are on the crystal's structure and ground state.", "In its magnetic order, a distortion strains the crystal by up to 1.2% and shifts atoms by up to 0.08 Å, which is averaged out in the structure that is given.", "Spin–orbit coupling takes the ground state's density of states at the Fermi level from 0.21 to 0.26 per eV per atom."]}, "run_times": {"this_property": ["Our DFT code, r²SCAN single point with density of states, with its SCF unconverged (30 atoms, 150 k-points, 810-point k-mesh for the density of states, spin-polarised): 52 min on 16 vCPUs (Intel Xeon).", "Our DFT code, r²SCAN single point with density of states (30 atoms, 150 k-points, 810-point k-mesh for the density of states, spin-polarised): 44 min on 32 vCPUs (Intel Xeon).", "Together these used 37 vCPU-hours."]}}